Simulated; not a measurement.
{"formula": "SrCaMnSe3", "space_group": "Cmcm", "property": "lattice thermal conductivity", "of": {"temperature_K": 300}, "method": {"name": "harmonic phonons by finite displacements in r²SCAN+rVV10", "program": "Our DFT code for the forces and phonopy 4.13 for the interpolation, with our own scripts for the force constants and sums", "known_error": "In our tests of r²SCAN, 11 of 136 crystals with a measured structure had an imaginary mode, and in 7 crystals whose lowest mode was at 20i to 73i cm⁻¹, VASP's lay within 9 cm⁻¹ of it."}, "notes": ["Its magnetic state has less symmetry than its space group, as has any distortion that comes with it, which can split modes, and where it makes two kinds of one named point, the softer is listed.", "Wavevectors q are in the reciprocal axes of the conventional cell. After ≡ comes the shortest equivalent one.", "The remaining notes are on the crystal's structure and ground state.", "Without a U, the gap in r²SCAN+rVV10 of a compound with moments on an open d shell can be several times too narrow.", "r²SCAN+rVV10 can choose the wrong magnetic order, or give one to a crystal that really has none."], "caution": "Some of these results are doubtful; see the notes after them.", "structure": {"cell": {"a": 4.171, "b": 13.65, "c": 11.002}, "sites": [["Sr", "4c", 0, 0.2458, 0.25], ["Ca", "4a", 0, 0, 0], ["Mn", "4c", 0, 0.5268, 0.25], ["Se", "4c", 0, 0.9198, 0.25], ["Se", "8f", 0, 0.3598, 0.5739]], "relaxed_in": "r²SCAN+rVV10", "starting_structure": "a calculated one from the Open Quantum Materials Database"}, "values": {"conductivity_W_per_m_K": null}, "ground_state": {"method": "r²SCAN+rVV10", "program": "our DFT code", "energy_above_hull_meV_per_atom": 58, "magnetic_order": "antiferromagnetic"}, "notes_on_the_results": {"notes": ["No conductivity was calculated, since the Boltzmann equation needs every phonon to be real.", "There are imaginary modes at 1 of the 8 wavevectors that were calculated. The lowest calculated mode is 30i cm⁻¹ at the zone-boundary point q = (1, 0, 0) ≡ (0, 1, 0). It has 47% of its kinetic energy on Se and 39% on Sr, and moves the atoms mostly along c. Sr moves furthest. So the crystal would distort at 0 K, unless zero-point motion prevents it. Heat can make such a structure stable, which harmonic phonons can't show."]}, "run_times": {"this_property": ["Our DFT code, r²SCAN+rVV10 single point, 97 runs (spin-polarised): from 33 s (24 atoms, 48 k-points) to 2.1 min (48 atoms, 24 k-points) on 16 vCPUs, summing to 1.7 h.", "Our DFT code, PBEsol+U single point (24 atoms, 20 k-points, spin-polarised): 36 s on 4 vCPUs (AMD EPYC).", "Our DFT code, PBEsol+U single point (24 atoms, 72 k-points, spin-polarised): 23 s on 16 vCPUs (AMD EPYC).", "Our DFT code, PBEsol+U relaxation (24 atoms, 20 k-points, spin-polarised, 6 steps): 29 s on 16 vCPUs (AMD EPYC).", "Our DFT code, PBEsol+U single point with band energies, 2 runs (24 atoms, 72 k-points, spin-polarised): 40 s (bands at 30 k-points) and 68 s (bands at 69 k-points) on 16 vCPUs (AMD EPYC).", "Our DFT code, PBEsol+U DFPT permittivity and Born charges with their ground state (24 atoms, 24 k-points, further k-points of its own for the field's response, spin-polarised): 2.2 min on 16 vCPUs (AMD EPYC).", "phonopy, phonon spectrum and thermal properties from given force constants (12 atoms): 4 s on 4 vCPUs (AMD EPYC).", "phonopy, phonon density of states from given force constants (12 atoms): 2 s on 4 vCPUs (AMD EPYC).", "Together these used 28 vCPU-hours."]}}